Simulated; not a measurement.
{"formula": "La2NiMnO6", "space_group": "P2_1/c", "property": "infrared spectrum", "method": {"name": "r²SCAN+U (U = 2.4 eV on Ni and 1.7 eV on Mn), from the harmonic vibrations at Γ and the Born charges, with those charges from Berry phases, and with the electronic permittivity in HSE06", "program": "dft", "known_error": "In our tests of r²SCAN on 200 measured infrared and Raman lines of 41 crystals, half of the frequencies were within 1.6% and nine in ten within 7%, soft ones worst, but no intensity was compared with a measurement; none of those tests was on a magnet."}, "notes": ["By symmetry, the optical modes are 12Ag + 12Bg, seen in Raman spectra alone; and 17Au + 16Bu, seen in infrared spectra alone.", "The lines are at their harmonic, transverse frequencies. Stability away from Γ wasn't calculated. Intensities are areas, averaged over directions and for a mole of the formula as it's written. A relative one has the largest as 100, and is null where symmetry forbids the line. Brackets give the direction of the field that is absorbed. Only the main shares of the kinetic energy are given.", "The remaining notes are on the crystal's structure and ground state.", "In our tests on oxides, the gap in r²SCAN with a U missed measured ones by 0.5 eV on average, and was about as often too wide as too narrow.", "r²SCAN+U can choose the wrong magnetic order, or give one to a crystal that really has none."], "caution": "Some of these results are doubtful; see the notes after them.", "values": {"infrared_active_lines": 33, "strongest_line_cm-1": 420, "its_intensity_km_per_mol": 1245, "total_intensity_km_per_mol": 9513, "highest_polar_longitudinal_frequency_cm-1": 685, "lines": [{"frequency_cm-1": 66, "symmetry": "Ag", "relative_intensity": null, "raman_active": true, "kinetic_energy": "La 78%, O 22%"}, {"frequency_cm-1": 82, "symmetry": "Au (∥ b)", "relative_intensity": 0, "raman_active": false, "kinetic_energy": "La 94%"}, {"frequency_cm-1": 98, "symmetry": "Bg", "relative_intensity": null, "raman_active": true, "kinetic_energy": "La 88%"}, {"frequency_cm-1": 112, "symmetry": "Bg", "relative_intensity": null, "raman_active": true, "kinetic_energy": "O 84%, La 16%"}, {"frequency_cm-1": 125, "symmetry": "Bu (⊥ b)", "relative_intensity": 0, "raman_active": false, "kinetic_energy": "La 89%"}, {"frequency_cm-1": 127, "symmetry": "Bg", "relative_intensity": null, "raman_active": true, "kinetic_energy": "La 52%, O 48%"}, {"frequency_cm-1": 131, "symmetry": "Au (∥ b)", "relative_intensity": 8, "raman_active": false, "kinetic_energy": "La 81%"}, {"frequency_cm-1": 132, "symmetry": "Ag", "relative_intensity": null, "raman_active": true, "kinetic_energy": "La 65%, O 35%"}, {"frequency_cm-1": 140, "symmetry": "Ag", "relative_intensity": null, "raman_active": true, "kinetic_energy": "La 99%"}, {"frequency_cm-1": 150, "symmetry": "Bg", "relative_intensity": null, "raman_active": true, "kinetic_energy": "La 51%, O 49%"}, {"frequency_cm-1": 156, "symmetry": "Au (∥ b)", "relative_intensity": 43, "raman_active": false, "kinetic_energy": "La 48%, O 25%, Ni 16%"}, {"frequency_cm-1": 161, "symmetry": "Bu (⊥ b)", "relative_intensity": 45, "raman_active": false, "kinetic_energy": "La 42%, O 26%, Ni 19%"}, {"frequency_cm-1": 169, "symmetry": "Bu (⊥ b)", "relative_intensity": 44, "raman_active": false, "kinetic_energy": "La 42%, O 24%, Ni 22%"}, {"frequency_cm-1": 175, "symmetry": "Ag", "relative_intensity": null, "raman_active": true, "kinetic_energy": "La 55%, O 45%"}, {"frequency_cm-1": 177, "symmetry": "Bg", "relative_intensity": null, "raman_active": true, "kinetic_energy": "La 77%, O 23%"}, {"frequency_cm-1": 177, "symmetry": "Bu (⊥ b)", "relative_intensity": 0, "raman_active": false, "kinetic_energy": "O 36%, Ni 36%, Mn 28%"}, {"frequency_cm-1": 178, "symmetry": "Au (∥ b)", "relative_intensity": 0, "raman_active": false, "kinetic_energy": "Ni 42%, O 30%, Mn 23%"}, {"frequency_cm-1": 221, "symmetry": "Au (∥ b)", "relative_intensity": 0, "raman_active": false, "kinetic_energy": "Ni 78%"}, {"frequency_cm-1": 232, "symmetry": "Ag", "relative_intensity": null, "raman_active": true, "kinetic_energy": "O 99%"}, {"frequency_cm-1": 246, "symmetry": "Bu (⊥ b)", "relative_intensity": 0, "raman_active": false, "kinetic_energy": "O 53%, Ni 34%"}, {"frequency_cm-1": 258, "symmetry": "Au (∥ b)", "relative_intensity": 0, "raman_active": false, "kinetic_energy": "O 58%, Mn 28%"}, {"frequency_cm-1": 266, "symmetry": "Ag", "relative_intensity": null, "raman_active": true, "kinetic_energy": "O 97%"}, {"frequency_cm-1": 272, "symmetry": "Au (∥ b)", "relative_intensity": 36, "raman_active": false, "kinetic_energy": "Ni 45%, O 44%"}, {"frequency_cm-1": 280, "symmetry": "Bu (⊥ b)", "relative_intensity": 52, "raman_active": false, "kinetic_energy": "Ni 61%, O 33%"}, {"frequency_cm-1": 280, "symmetry": "Au (∥ b)", "relative_intensity": 1, "raman_active": false, "kinetic_energy": "O 47%, Ni 41%"}, {"frequency_cm-1": 285, "symmetry": "Bu (⊥ b)", "relative_intensity": 43, "raman_active": false, "kinetic_energy": "Ni 61%, O 31%"}, {"frequency_cm-1": 294, "symmetry": "Au (∥ b)", "relative_intensity": 13, "raman_active": false, "kinetic_energy": "O 61%, Mn 23%, Ni 16%"}, {"frequency_cm-1": 308, "symmetry": "Au (∥ b)", "relative_intensity": 0, "raman_active": false, "kinetic_energy": "O 72%"}, {"frequency_cm-1": 310, "symmetry": "Bg", "relative_intensity": null, "raman_active": true, "kinetic_energy": "O 88%"}, {"frequency_cm-1": 324, "symmetry": "Bu (⊥ b)", "relative_intensity": 3, "raman_active": false, "kinetic_energy": "O 76%, Ni 20%"}, {"frequency_cm-1": 334, "symmetry": "Bu (⊥ b)", "relative_intensity": 5, "raman_active": false, "kinetic_energy": "O 80%"}, {"frequency_cm-1": 341, "symmetry": "Ag", "relative_intensity": null, "raman_active": true, "kinetic_energy": "O 100%"}, {"frequency_cm-1": 364, "symmetry": "Au (∥ b)", "relative_intensity": 0, "raman_active": false, "kinetic_energy": "O 86%"}, {"frequency_cm-1": 380, "symmetry": "Bg", "relative_intensity": null, "raman_active": true, "kinetic_energy": "O 98%"}, {"frequency_cm-1": 382, "symmetry": "Bu (⊥ b)", "relative_intensity": 7, "raman_active": false, "kinetic_energy": "O 73%, Mn 23%"}, {"frequency_cm-1": 402, "symmetry": "Au (∥ b)", "relative_intensity": 45, "raman_active": false, "kinetic_energy": "Mn 56%, O 42%"}, {"frequency_cm-1": 404, "symmetry": "Bg", "relative_intensity": null, "raman_active": true, "kinetic_energy": "O 99%"}, {"frequency_cm-1": 412, "symmetry": "Bu (⊥ b)", "relative_intensity": 61, "raman_active": false, "kinetic_energy": "O 51%, Mn 48%"}, {"frequency_cm-1": 419, "symmetry": "Ag", "relative_intensity": null, "raman_active": true, "kinetic_energy": "O 100%"}, {"frequency_cm-1": 420, "symmetry": "Bu (⊥ b)", "relative_intensity": 100, "raman_active": false, "kinetic_energy": "Mn 50%, O 49%"}, {"frequency_cm-1": 427, "symmetry": "Bu (⊥ b)", "relative_intensity": 4, "raman_active": false, "kinetic_energy": "O 64%, Mn 30%"}, {"frequency_cm-1": 435, "symmetry": "Ag", "relative_intensity": null, "raman_active": true, "kinetic_energy": "O 100%"}, {"frequency_cm-1": 441, "symmetry": "Au (∥ b)", "relative_intensity": 2, "raman_active": false, "kinetic_energy": "O 60%, Mn 34%"}, {"frequency_cm-1": 487, "symmetry": "Au (∥ b)", "relative_intensity": 4, "raman_active": false, "kinetic_energy": "O 88%", "motion": "stretches Ni–O"}, {"frequency_cm-1": 493, "symmetry": "Bg", "relative_intensity": null, "raman_active": true, "kinetic_energy": "O 100%"}, {"frequency_cm-1": 518, "symmetry": "Ag", "relative_intensity": null, "raman_active": true, "kinetic_energy": "O 100%", "motion": "stretches Mn–O and Ni–O"}, {"frequency_cm-1": 521, "symmetry": "Bg", "relative_intensity": null, "raman_active": true, "kinetic_energy": "O 100%", "motion": "stretches Mn–O and Ni–O"}, {"frequency_cm-1": 522, "symmetry": "Ag", "relative_intensity": null, "raman_active": true, "kinetic_energy": "O 100%", "motion": "stretches Ni–O and Mn–O"}, {"frequency_cm-1": 548, "symmetry": "Bu (⊥ b)", "relative_intensity": 1, "raman_active": false, "kinetic_energy": "O 83%, Mn 15%", "motion": "stretches Mn–O and Ni–O"}, {"frequency_cm-1": 554, "symmetry": "Au (∥ b)", "relative_intensity": 94, "raman_active": false, "kinetic_energy": "O 86%", "motion": "stretches Mn–O and Ni–O"}, {"frequency_cm-1": 557, "symmetry": "Bu (⊥ b)", "relative_intensity": 82, "raman_active": false, "kinetic_energy": "O 88%", "motion": "stretches Mn–O and Ni–O"}, {"frequency_cm-1": 560, "symmetry": "Au (∥ b)", "relative_intensity": 0, "raman_active": false, "kinetic_energy": "O 82%, Mn 17%", "motion": "stretches Mn–O and Ni–O"}, {"frequency_cm-1": 572, "symmetry": "Au (∥ b)", "relative_intensity": 0, "raman_active": false, "kinetic_energy": "O 79%, Mn 21%", "motion": "stretches Mn–O"}, {"frequency_cm-1": 574, "symmetry": "Bu (⊥ b)", "relative_intensity": 69, "raman_active": false, "kinetic_energy": "O 90%", "motion": "stretches Mn–O and Ni–O"}, {"frequency_cm-1": 607, "symmetry": "Bg", "relative_intensity": null, "raman_active": true, "kinetic_energy": "O 99%", "motion": "stretches Ni–O and Mn–O"}, {"frequency_cm-1": 644, "symmetry": "Bg", "relative_intensity": null, "raman_active": true, "kinetic_energy": "O 100%", "motion": "stretches Mn–O and Ni–O"}, {"frequency_cm-1": 658, "symmetry": "Ag", "relative_intensity": null, "raman_active": true, "kinetic_energy": "O 100%", "motion": "stretches Mn–O and Ni–O"}]}, "structure": {"cell": {"a": 5.51, "b": 5.472, "c": 9.492, "beta": 125.33}, "sites": [["La", "4e", 0.2546, 0.0223, 0.7498], ["Ni", "2a", 0, 0, 0], ["Mn", "2d", 0.5, 0, 0.5], ["O", "4e", 0.1911, 0.0081, 0.2585], ["O", "4e", 0.2708, 0.7181, 0.036], ["O", "4e", 0.3199, 0.2324, 0.0362]], "relaxed_in": "r²SCAN+U (U = 2.4 eV on Ni and 1.7 eV on Mn)", "starting_structure": "a calculated one from the Materials Project"}, "ground_state": {"method": "r²SCAN+U", "program": "dft", "energy_above_hull_meV_per_atom": 0, "magnetic_order": "ferromagnetic"}, "notes_on_the_results": {"notes": ["The field's k-mesh was a little too coarse. So HSE06's response is corrected by half of the change that PBEsol+U shows from that mesh to a converged one, since HSE06's electronic permittivity changed by about that share in our tests. Uncorrected, the mean electronic permittivity is 5.66. In our tests HSE06's electronic permittivity was 5% below the measured one in MnO, and 7 to 25% below PBEsol+U's in four oxides.", "Only a few kinds of bond are examined in naming a mode's motion, so it may also stretch others. The measured lines, matched by symmetry and order, are from Iliev et al. (arXiv:0905.0202; at 300 K).", "The second strongest line, at 554 cm⁻¹, is 94% as strong as the strongest, so a small error could make them change places.", "The Born charges, as means over directions and each element's atoms, are 4.35 for La, 2.42 for Ni, 4.07 for Mn and −2.53 for O. A line's dipole needn't follow from the mean Born charges, since their principal values run from −3.51 to −1.89 for O."]}, "run_times": {"this_property": ["r²SCAN+U finite-difference Γ-point phonons with their ground state (20 atoms, 72 k-points, spin-polarised): 26 min on 16 vCPUs (Intel Xeon).", "r²SCAN+U single point with Berry-phase polarisation, 31 runs (20 atoms, 144 k-points, spin-polarised): 92 s to 3.4 min each on 16 vCPUs (AMD EPYC), summing to 82 min.", "HSE06 single point (20 atoms, 24 k-points, spin-polarised): 42 s on 16 vCPUs (AMD EPYC).", "HSE06 DFPT permittivity and Born charges with their ground state (20 atoms, 24 k-points, spin-polarised): 31 min on 32 vCPUs (AMD EPYC).", "PBEsol+U single point (20 atoms, 36 k-points, spin-polarised): 21 s on 4 vCPUs (AMD EPYC).", "PBEsol+U single point (20 atoms, 160 k-points, spin-polarised): 19 s on 16 vCPUs (AMD EPYC).", "PBEsol+U single point with band energies, 2 runs (20 atoms, 160 k-points, spin-polarised): 28 s (bands at 47 k-points) and 31 s (bands at 91 k-points) on 16 vCPUs (AMD EPYC).", "PBEsol+U DFPT permittivity and Born charges with their ground state, 2 runs (20 atoms, spin-polarised): 2.0 min (24 k-points) and 7.2 min (72 k-points, 384-point k-mesh for the field's response in a reduced basis) on 16 vCPUs (AMD EPYC).", "Together these used 49 vCPU-hours."]}}